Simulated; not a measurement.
{"material": "amorphous SiO₂/largely crystalline HfO₂ with an oxide layer of 75% Ba and 25% Po", "family": "dipole layers between amorphous silica and largely crystalline hafnia", "design": {"dopant": "Ba", "codopant": "Po", "share": 25}, "added_cations_1e14_per_cm2": {"Ba": 5.44, "Po": 1.81}, "method": "Learned potentials made this structure. NEP89 quenched the two films, and PET-MAD relaxed them, and then, with every mass set to 25 u, melted the middle of the stack at 5000 K, held it at 3200 K for 4.5 ps, cooled it to 1400 K in 9 ps and then to 100 K, and relaxed it. r²SCAN at 500 eV (PAW, Γ point, dipole correction) then relaxed it for up to 12 steps, towards 0.12 eV/Å. Atoms tagged 0 stayed where the potentials put them, and those tagged 2 moved as one body. The undoped stacks' and crystalline oxides' values were calculated beforehand in the DFT code, with the same PAW files. A threshold shift is the vacuum step of a blank, which is the same stack with a layer of HfO₂, less this stack's.", "check_against_measurements": "This method missed its check: for six elements, differences between mean shifts were 0.32 V off, where 0.25 was allowed and predicting no change gives 0.44. That supports a large change's direction, and not its size. The other quantities are unchecked. No measured shift was compared for Ba. No measured shift was compared for Po.", "limits": "There is no silicon channel, gate metal or fixed charge, and the layer was put at the interface by hand. The potentials have no explicit long-range electrostatics. PET-MAD's energies favour large dipoles more than r²SCAN's do, so it probably exaggerates differences between layers. The slab's free faces can set its gap. The melt's height is fixed by an assumed volume for each oxide, which the added thickness mostly repeats.", "note": "This is one small glass. Its step scatters from glass to glass by 0.6 to 1.2 V, depending on the layer, so only the mean of many is a prediction. A state's shares are as the DFT code divides it among the atoms, and another division would give other shares.", "zero_of_the_shifts": "The blank only adds HfO₂ to HfO₂, which should shift nothing, yet its vacuum step lies 0.26 ± 0.05 V from that of the stack with no layer, for an unknown cause. So the zero of these shifts is unsure by about that much, and those from the blank were mostly more negative than the measured ones.", "threshold_shift_of_all_cells_V": {"mean": -1.208, "standard_error": 0.083, "cells": 128, "mean_from_the_stack_with_no_layer": -0.944}, "r2SCAN": {"vacuum_step_hafnia_less_silica_eV": -1.396, "slab_gap_eV": 3.337, "highest_filled_state_shares": {"Si": 0.04, "O": 0.93, "Hf": 0.0, "Ba": 0.01, "Po": 0.01}, "lowest_empty_state_shares": {"Si": 0.0, "O": 0.44, "Hf": 0.1, "Ba": 0.15, "Po": 0.31}, "threshold_shift_V": -0.456, "largest_force_left_eV_per_angstrom": 0.216, "dopants": {"Ba": {"effective_coordination_number": 5.33, "oxygen_bond_angstrom": 2.715, "share_of_its_oxygens_on_Si": 0.58, "share_of_its_oxygens_on_Hf": 0.35}, "Po": {"effective_coordination_number": 3.67, "oxygen_bond_angstrom": 2.086, "share_of_its_oxygens_on_Si": 0.38, "share_of_its_oxygens_on_Hf": 0.38}}, "Si_O_Si_bridges": 41, "oxygens_on_one_Si": 14, "O_O_bonds": 0}, "structure_from_the_learned_potentials": {"cell_angstrom": [10.5, 10.5, 30.0], "elements": "Si Si Si O O O O O Si O O O O O O O O O Si O Si O O O Si O O O O O Si O Si O O Si Si O Si Si Si O O O Si O O O Si O O Si O Si Si O O O O O O O O Si O O O Si Si O Si Si Hf O O Hf Hf O Hf O O O O O O Hf O Hf O Hf Hf O O Hf Hf O O O O Hf O O Hf O O O O Hf Hf Hf O Hf O O O O O Hf O O O O O Hf O Hf Hf O Hf O O O Hf O Hf O O O O O Hf O O O O Ba Po Ba O O Po O O Ba Ba Ba Ba O O O O O", "tags": "101000110010010110110100101010110101100011110110011011010001100101011000122122212221121222221212122211121121112211112121112121221111222221211121111111111111111111", "positions_angstrom": [[6.747, 8.401, 11.177], [5.356, 6.507, 6.012], [5.43, 1.822, 9.344], [4.18, 5.397, 5.852], [1.628, 4.806, 5.78], [1.114, 8.47, 7.947], [5.042, 3.089, 10.283], [4.8, 4.262, 12.668], [8.049, 5.33, 6.224], [6.78, 2.412, 8.677], [1.903, 0.694, 13.179], [6.089, 2.103, 6.16], [2.906, 4.525, 8.076], [2.829, 2.934, 11.737], [0.042, 10.028, 6.148], [10.343, 4.663, 12.058], [7.123, 7.03, 11.932], [6.75, 5.894, 5.419], [2.752, 5.606, 9.273], [8.109, 9.305, 10.875], [1.043, 8.726, 6.354], [5.634, 8.087, 9.894], [2.514, 9.02, 5.795], [9.442, 9.755, 8.48], [0.675, 1.481, 9.726], [4.476, 9.098, 7.699], [5.856, 9.4, 12.154], [7.927, 3.803, 6.733], [9.852, 9.664, 12.902], [8.487, 1.21, 6.93], [0.209, 4.514, 10.533], [2.009, 0.718, 10.084], [0.017, 8.71, 9.104], [3.33, 6.733, 16.611], [3.513, 2.834, 6.139], [2.985, 1.785, 12.901], [9.933, 2.689, 20.03], [0.571, 7.324, 5.694], [4.574, 1.642, 6.512], [4.758, 7.742, 8.533], [4.054, 3.874, 11.264], [9.858, 0.937, 10.664], [5.599, 0.597, 10.355], [4.396, 0.954, 12.672], [0.358, 5.767, 6.133], [0.68, 3.087, 9.993], [0.362, 9.082, 10.631], [5.62, 6.753, 7.595], [9.351, 6.058, 8.659], [1.314, 5.648, 10.02], [9.242, 4.869, 9.752], [4.083, 9.208, 6.118], [3.724, 5.248, 10.518], [3.071, 6.984, 14.95], [9.804, 0.37, 7.352], [9.618, 7.404, 9.424], [4.896, 7.964, 5.393], [0.142, 5.61, 7.754], [4.504, 1.344, 8.117], [6.994, 1.451, 12.554], [3.248, 2.715, 14.25], [0.369, 1.413, 8.056], [4.37, 0.25, 5.694], [3.973, 4.183, 14.11], [9.456, 5.36, 5.398], [4.382, 7.703, 14.346], [3.315, 7.041, 8.699], [9.564, 9.976, 11.385], [5.859, 0.539, 11.992], [8.207, 6.273, 7.545], [3.06, 4.377, 6.452], [7.349, 2.369, 7.141], [6.431, 7.534, 19.348], [9.903, 5.244, 24.55], [6.407, 8.051, 24.606], [8.166, 10.147, 20.403], [1.157, 9.202, 24.175], [9.905, 10.494, 24.552], [8.154, 3.951, 24.18], [7.735, 0.69, 18.77], [1.155, 7.732, 22.784], [1.154, 5.208, 22.592], [2.904, 5.244, 24.546], [1.223, 8.487, 18.669], [4.923, 6.039, 18.827], [2.905, 1.368, 23.076], [4.731, 1.259, 18.91], [8.157, 9.201, 24.179], [6.402, 2.801, 24.607], [6.404, 1.365, 23.081], [1.154, 3.952, 24.174], [8.153, 2.48, 22.793], [6.289, 3.872, 20.439], [2.906, 6.618, 23.076], [8.109, 4.923, 20.559], [4.663, 10.457, 22.594], [5.093, 8.852, 18.563], [2.906, 8.054, 24.602], [4.66, 5.208, 22.594], [4.655, 3.952, 24.177], [3.024, 3.817, 20.34], [2.852, 6.258, 20.94], [1.375, 10.027, 20.261], [8.156, 7.731, 22.79], [0.555, 5.799, 18.752], [10.012, 9.168, 20.458], [8.154, 5.205, 22.596], [3.17, 8.353, 17.947], [9.985, 7.51, 19.07], [2.782, 2.227, 19.079], [4.658, 7.732, 22.788], [9.903, 1.366, 23.079], [9.879, 6.417, 20.925], [6.286, 3.484, 17.593], [0.823, 3.095, 19.304], [6.385, 6.351, 20.999], [8.154, 10.456, 22.597], [4.903, 4.858, 17.106], [6.404, 5.242, 24.553], [9.821, 1.246, 20.764], [8.145, 5.26, 14.224], [5.134, 4.178, 15.201], [1.153, 10.457, 22.592], [6.599, 2.246, 19.177], [9.908, 8.053, 24.602], [4.751, 10.263, 20.402], [4.659, 9.202, 24.177], [1.153, 2.481, 22.785], [1.171, 5.024, 20.44], [3.122, 9.746, 16.678], [6.407, 9.043, 20.757], [8.579, 3.197, 19.231], [6.406, 6.615, 23.08], [4.656, 2.482, 22.787], [9.904, 6.617, 23.078], [6.406, 10.492, 24.555], [2.906, 10.494, 24.545], [6.445, 1.126, 20.966], [2.903, 2.804, 24.6], [8.124, 8.601, 18.963], [4.536, 5.099, 20.576], [2.955, 1.056, 20.906], [9.905, 2.803, 24.604], [9.916, 3.903, 21.122], [1.686, 7.69, 14.552], [8.671, 4.888, 16.772], [6.443, 6.5, 14.226], [0.755, 10.059, 15.186], [7.724, 8.061, 14.565], [3.146, 9.066, 20.149], [7.876, 8.832, 16.528], [9.44, 7.57, 16.939], [1.568, 0.695, 18.708], [2.891, 9.376, 11.491], [4.7, 1.143, 16.056], [7.832, 3.736, 12.023], [9.982, 6.986, 13.175], [8.882, 10.392, 16.007], [3.522, 3.368, 17.554], [8.022, 6.097, 18.971], [6.381, 6.251, 16.387], [2.969, 5.41, 14.325]]}, "structure_after_r2SCAN": {"cell_angstrom": [10.5, 10.5, 30.0], "elements": "Si Si Si O O O O O Si O O O O O O O O O Si O Si O O O Si O O O O O Si O Si O O Si Si O Si Si Si O O O Si O O O Si O O Si O Si Si O O O O O O O O Si O O O Si Si O Si Si Hf O O Hf Hf O Hf O O O O O O Hf O Hf O Hf Hf O O Hf Hf O O O O Hf O O Hf O O O O Hf Hf Hf O Hf O O O O O Hf O O O O O Hf O Hf Hf O Hf O O O Hf O Hf O O O O O Hf O O O O Ba Po Ba O O Po O O Ba Ba Ba Ba O O O O O", "tags": "101000110010010110110100101010110101100011110110011011010001100101011000122122212221121222221212122211121121112211112121112121221111222221211121111111111111111111", "positions_angstrom": [[6.734, 8.498, 11.106], [5.356, 6.507, 6.012], [5.422, 1.84, 9.346], [4.18, 5.397, 5.852], [1.628, 4.806, 5.78], [1.114, 8.47, 7.947], [5.045, 3.103, 10.304], [4.82, 4.454, 12.63], [8.049, 5.33, 6.224], [6.78, 2.412, 8.677], [1.929, 0.937, 13.378], [6.089, 2.103, 6.16], [2.906, 4.525, 8.076], [2.86, 3.043, 11.816], [0.042, 10.028, 6.148], [10.323, 4.645, 12.054], [7.152, 7.133, 11.852], [6.75, 5.894, 5.419], [2.74, 5.618, 9.259], [8.095, 9.402, 10.826], [1.043, 8.726, 6.354], [5.653, 8.128, 9.859], [2.514, 9.02, 5.795], [9.442, 9.755, 8.48], [0.7, 1.521, 9.708], [4.476, 9.098, 7.699], [5.852, 9.442, 12.146], [7.927, 3.803, 6.733], [9.845, 9.858, 12.84], [8.487, 1.21, 6.93], [0.214, 4.517, 10.532], [1.992, 0.742, 10.148], [0.017, 8.71, 9.104], [3.197, 7.126, 16.336], [3.513, 2.834, 6.139], [3.064, 1.937, 13.012], [9.722, 3.515, 19.962], [0.571, 7.324, 5.694], [4.574, 1.642, 6.512], [4.758, 7.742, 8.533], [4.08, 3.941, 11.262], [9.824, 1.038, 10.587], [5.609, 0.624, 10.359], [4.382, 1.003, 12.684], [0.358, 5.767, 6.133], [0.736, 3.135, 9.941], [0.317, 9.128, 10.629], [5.62, 6.753, 7.595], [9.351, 6.058, 8.659], [1.313, 5.674, 10.037], [9.241, 4.877, 9.756], [4.083, 9.208, 6.118], [3.745, 5.281, 10.474], [2.838, 7.175, 14.671], [9.804, 0.37, 7.352], [9.624, 7.4, 9.439], [4.896, 7.964, 5.393], [0.142, 5.61, 7.754], [4.504, 1.344, 8.117], [6.976, 1.484, 12.56], [3.484, 2.91, 14.302], [0.369, 1.413, 8.056], [4.37, 0.25, 5.694], [3.933, 4.47, 14.046], [9.456, 5.36, 5.398], [4.078, 7.832, 13.895], [3.315, 7.041, 8.699], [9.54, 10.1, 11.318], [5.833, 0.584, 11.993], [8.207, 6.273, 7.545], [3.06, 4.377, 6.452], [7.349, 2.369, 7.141], [6.267, 8.355, 19.137], [9.701, 6.073, 24.444], [6.204, 8.88, 24.5], [8.013, 10.965, 20.232], [0.954, 10.031, 24.069], [9.703, 11.323, 24.445], [7.951, 4.781, 24.073], [7.572, 1.54, 18.653], [0.953, 8.561, 22.678], [0.951, 6.037, 22.486], [2.701, 6.074, 24.44], [1.183, 9.111, 18.607], [4.622, 6.885, 18.677], [2.703, 2.198, 22.97], [4.558, 2.058, 18.817], [7.954, 10.03, 24.073], [6.199, 3.631, 24.5], [6.202, 2.194, 22.975], [0.952, 4.781, 24.068], [7.95, 3.31, 22.687], [6.081, 4.709, 20.321], [2.703, 7.448, 22.97], [7.924, 5.782, 20.445], [4.461, 11.287, 22.487], [5.079, 9.426, 17.906], [2.703, 8.884, 24.495], [4.458, 6.038, 22.488], [4.453, 4.781, 24.07], [2.868, 4.608, 20.233], [2.652, 7.072, 20.834], [1.338, 10.718, 19.98], [7.953, 8.56, 22.684], [0.366, 6.525, 18.692], [9.91, 10.044, 20.209], [7.952, 6.034, 22.49], [3.131, 8.762, 17.79], [9.831, 8.29, 18.947], [2.602, 3.045, 18.921], [4.455, 8.562, 22.682], [9.7, 2.195, 22.973], [9.628, 7.262, 20.815], [6.167, 4.274, 17.497], [0.641, 3.832, 19.251], [6.174, 7.197, 20.862], [7.952, 11.285, 22.49], [4.742, 5.602, 16.96], [6.202, 6.071, 24.447], [9.534, 2.094, 20.695], [7.944, 5.51, 14.144], [5.054, 4.893, 15.09], [0.951, 11.287, 22.486], [6.419, 3.089, 19.071], [9.706, 8.883, 24.496], [4.564, 11.199, 20.406], [4.456, 10.031, 24.071], [0.95, 3.31, 22.679], [1.016, 5.78, 20.358], [2.868, 10.072, 16.477], [6.161, 9.896, 20.472], [8.392, 4.051, 19.148], [6.204, 7.445, 22.974], [4.453, 3.312, 22.681], [9.702, 7.446, 22.972], [6.203, 11.321, 24.449], [2.704, 11.324, 24.439], [6.268, 1.962, 20.873], [2.7, 3.634, 24.494], [7.979, 9.404, 18.808], [4.358, 5.934, 20.461], [2.744, 1.804, 20.779], [9.703, 3.633, 24.498], [9.728, 4.737, 21.04], [1.438, 7.867, 14.306], [8.587, 5.478, 16.708], [6.404, 6.855, 14.086], [0.533, 10.28, 15.15], [7.811, 8.356, 14.414], [3.23, 9.847, 19.793], [7.746, 9.313, 16.26], [9.402, 8.27, 16.85], [1.48, 1.438, 18.484], [2.754, 9.409, 11.83], [4.696, 1.154, 16.207], [7.825, 3.767, 12.072], [9.853, 7.137, 12.858], [8.599, 10.965, 15.766], [3.346, 4.181, 17.473], [7.817, 6.896, 18.817], [6.29, 6.883, 16.257], [2.737, 5.544, 14.165]]}, "run_times": ["melt and quench of 2 cells with the learned potential PET-MAD, 64 runs (162 atoms): 1,970 to 12,846 s each on 4 vCPUs (AMD EPYC, Intel Xeon).", "r²SCAN relaxation, 128 runs (162 atoms): 371 to 2,532 s each on 16 vCPUs (AMD EPYC, Intel Xeon).", "HSE06 single point, 4 runs (162 atoms): 584 to 1,464 s each on 16 vCPUs (AMD EPYC, Intel Xeon)."]}